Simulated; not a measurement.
{"formula": "La3NiIn", "space_group": "C2/m", "property": "Bader charges", "method": {"name": "r²SCAN, with Bader's analysis of the density", "program": "our DFT code", "known_error": "In our tests on over 100 crystals, our DFT code's and VASP's mean charges of an element differed by 0.01 e in the median, and by about 0.3 e at most, in perchlorates, where our DFT code's match a calculation with all the electrons."}, "notes": ["Sites are numbered by element in the order of the structure's list, and are given only where an element's atoms differ by 0.05 e or more.", "A Bader charge is not an oxidation state: in a salt it's usually smaller, and in an alloy it also counts how the atoms share the space.", "Our own script averages the atoms' charges, and gives any maximum of the density on a bond between two like atoms of a non-metal or metalloid to those atoms.", "Electrons between the atoms, as in an electride, count as an atom's unless the density has a maximum there."], "structure": {"cell": {"a": 12.179, "b": 5.243, "c": 10.394, "beta": 117.59}, "sites": [["La", "4i", 0.1234, 0, 0.4424], ["La", "4i", 0.3558, 0, 0.8301], ["La", "4i", 0.3729, 0, 0.2257], ["Ni", "4i", 0.3965, 0, 0.5173], ["In", "4i", 0.0746, 0, 0.9235]], "relaxed_in": "r²SCAN", "starting_structure": "a calculated one from the Alexandria database"}, "values": {"mean_charges_e": {"La": 0.96, "Ni": -1.44, "In": -1.45}, "charges_of_unlike_sites_e": {"La1": 0.96, "La2": 0.9, "La3": 1.03}, "mean_basin_volumes_Å3": {"La": 28.1, "Ni": 25.1, "In": 37.5}}, "ground_state": {"method": "r²SCAN", "program": "our DFT code", "energy_above_hull_meV_per_atom": 41, "magnetic_order": "none"}, "run_times": {"this_property": ["Our DFT code, r²SCAN single point with Bader charges (10 atoms, 320 k-points): 16 s on 16 vCPUs (AMD EPYC)."]}}